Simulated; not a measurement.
{"material": "amorphous SiO₂/largely crystalline HfO₂ with an oxide layer of 50% In and 50% Sn", "family": "dipole layers between amorphous silica and largely crystalline hafnia", "design": {"dopant": "Sn", "codopant": "In", "share": 50}, "added_cations_1e14_per_cm2": {"In": 3.63, "Sn": 3.63}, "method": "Learned potentials made this structure. NEP89 quenched the two films, and PET-MAD relaxed them, and then, with every mass set to 25 u, melted the middle of the stack at 5000 K, held it at 3200 K for 4.5 ps, cooled it to 1400 K in 9 ps and then to 100 K, and relaxed it. r²SCAN at 500 eV (PAW, Γ point, dipole correction) then relaxed it for up to 12 steps, towards 0.12 eV/Å. Atoms tagged 0 stayed where the potentials put them, and those tagged 2 moved as one body. The undoped stacks' and crystalline oxides' values were calculated beforehand in the DFT code, with the same PAW files. A threshold shift is the vacuum step of a blank, which is the same stack with a layer of HfO₂, less this stack's.", "check_against_measurements": "This method missed its check: for six elements, differences between mean shifts were 0.32 V off, where 0.25 was allowed and predicting no change gives 0.44. That supports a large change's direction, and not its size. The other quantities are unchecked. No measured shift was compared for In. No measured shift was compared for Sn.", "limits": "There is no silicon channel, gate metal or fixed charge, and the layer was put at the interface by hand. The potentials have no explicit long-range electrostatics. PET-MAD's energies favour large dipoles more than r²SCAN's do, so it probably exaggerates differences between layers. The slab's free faces can set its gap. The melt's height is fixed by an assumed volume for each oxide, which the added thickness mostly repeats.", "note": "This is one small glass. Its step scatters from glass to glass by 0.6 to 1.2 V, depending on the layer, so only the mean of many is a prediction. A state's shares are as the DFT code divides it among the atoms, and another division would give other shares.", "zero_of_the_shifts": "The blank only adds HfO₂ to HfO₂, which should shift nothing, yet its vacuum step lies 0.26 ± 0.05 V from that of the stack with no layer, for an unknown cause. So the zero of these shifts is unsure by about that much, and those from the blank were mostly more negative than the measured ones. This layer's mean shift is negative from the blank and positive from the stack with no layer, so the calculation doesn't show which way it moves a threshold.", "threshold_shift_of_all_cells_V": {"mean": -0.106, "standard_error": 0.069, "cells": 125, "mean_from_the_stack_with_no_layer": 0.149}, "r2SCAN": {"vacuum_step_hafnia_less_silica_eV": -1.494, "slab_gap_eV": 3.092, "highest_filled_state_shares": {"O": 0.95, "Si": 0.0, "Hf": 0.04, "Sn": 0.0, "In": 0.01}, "lowest_empty_state_shares": {"O": 0.59, "Si": 0.02, "Hf": 0.07, "Sn": 0.24, "In": 0.09}, "threshold_shift_V": -0.114, "largest_force_left_eV_per_angstrom": 0.684, "dopants": {"In": {"effective_coordination_number": 5.45, "oxygen_bond_angstrom": 2.154, "share_of_its_oxygens_on_Si": 0.18, "share_of_its_oxygens_on_Hf": 0.77}, "Sn": {"effective_coordination_number": 4.98, "oxygen_bond_angstrom": 2.049, "share_of_its_oxygens_on_Si": 0.17, "share_of_its_oxygens_on_Hf": 0.72}}, "Si_O_Si_bridges": 43, "oxygens_on_one_Si": 10, "O_O_bonds": 0}, "structure_from_the_learned_potentials": {"cell_angstrom": [10.5, 10.5, 29.0], "elements": "O O O Si O Si O Si O O O Si Si O Si O Si O O Si O O O Si Si O O O Si Si O Si O Si O Si O Si O Si O O Si O Si O O O O Si O O O O O O O O O O Si O Si O Si O O O O O Si O Hf Hf O Hf O O O O O O Hf O Hf Hf O Hf O Hf O O O O O Hf Hf Hf O O Hf O Hf O O O O Hf Hf O O O Hf O O O Hf O O Hf O O O Hf O O O O O O Hf O Hf O O O Hf O O Hf O O Hf O O Sn O O In Sn O In Sn O O O O Sn O In O O In O O O", "tags": "1110100110100011111010010000001110010101011001001011010100111100100011102221121221221211112211121112121211212121221211222122212121112122121212211111111111111111111111", "positions_angstrom": [[2.413, 5.9, 9.919], [4.068, 2.082, 11.758], [4.403, 0.377, 9.785], [3.048, 6.274, 8.47], [5.895, 6.125, 9.968], [3.704, 4.766, 6.005], [3.866, 1.414, 7.515], [4.306, 0.501, 11.402], [4.728, 2.431, 18.186], [5.513, 8.206, 5.39], [5.48, 3.674, 10.34], [8.765, 9.824, 6.323], [5.03, 0.634, 8.332], [2.208, 0.648, 5.566], [2.17, 8.993, 11.593], [5.629, 10.252, 11.958], [5.663, 7.387, 9.006], [8.046, 9.673, 11.368], [8.431, 1.49, 9.883], [8.962, 6.721, 6.514], [3.088, 7.619, 11.704], [8.94, 5.704, 7.794], [10.147, 10.12, 5.478], [2.59, 6.083, 11.521], [7.987, 1.631, 8.309], [7.657, 6.452, 5.543], [0.04, 3.918, 8.951], [5.44, 9.821, 7.44], [5.764, 9.775, 5.833], [8.961, 4.293, 8.59], [3.07, 10.244, 12.107], [6.588, 9.046, 11.425], [1.109, 1.43, 9.21], [3.611, 1.467, 5.915], [2.461, 5.691, 5.402], [6.873, 6.365, 13.194], [8.666, 0.412, 7.512], [7.583, 2.838, 16.137], [1.766, 6.825, 7.648], [0.946, 10.306, 9.14], [6.324, 6.992, 7.587], [7.994, 4.439, 9.865], [3.958, 3.426, 10.824], [6.371, 1.542, 8.382], [6.106, 6.777, 5.982], [9.597, 1.029, 12.209], [8.414, 3.063, 7.66], [5.112, 5.533, 5.579], [1.943, 9.356, 10.017], [1.471, 6.856, 6.04], [6.186, 8.635, 9.889], [10.042, 10.008, 9.878], [4.819, 0.511, 5.238], [8.456, 1.746, 15.308], [8.879, 8.308, 6.919], [3.534, 4.693, 11.845], [3.632, 4.993, 7.625], [3.628, 3.132, 5.592], [0.82, 8.875, 12.467], [0.805, 3.113, 11.346], [9.049, 0.326, 10.86], [6.596, 7.779, 12.431], [1.202, 9.896, 5.985], [1.726, 8.403, 5.505], [6.609, 4.827, 10.576], [1.096, 9.805, 7.589], [4.09, 7.516, 8.668], [7.354, 10.024, 5.506], [6.967, 5.143, 12.114], [2.796, 3.274, 9.705], [1.141, 2.965, 9.799], [10.402, 6.494, 5.772], [4.134, 9.387, 23.328], [9.391, 9.382, 23.34], [5.281, 0.634, 23.762], [3.068, 9.321, 19.584], [1.707, 4.114, 20.072], [0.355, 2.382, 21.943], [0.809, 4.022, 16.377], [5.606, 5.886, 21.943], [5.277, 4.136, 23.757], [1.693, 9.246, 17.992], [4.13, 5.883, 23.327], [8.137, 2.382, 21.757], [1.954, 2.483, 15.955], [1.472, 0.634, 22.225], [6.914, 0.797, 19.905], [0.372, 7.533, 18.117], [10.189, 7.312, 16.045], [8.334, 5.898, 19.684], [0.358, 9.383, 21.945], [8.132, 5.885, 21.756], [6.53, 0.337, 16.314], [9.38, 9.429, 17.735], [7.019, 4.126, 20.075], [1.467, 7.632, 22.221], [8.444, 2.381, 19.619], [3.227, 2.376, 19.607], [7.087, 7.562, 20.201], [2.841, 0.638, 23.701], [8.276, 9.32, 19.68], [0.034, 7.628, 23.755], [2.956, 5.9, 19.679], [5.277, 7.634, 23.758], [4.322, 9.313, 17.536], [4.27, 7.46, 19.319], [8.095, 0.634, 23.718], [8.466, 6.176, 16.152], [4.132, 2.383, 23.33], [6.764, 9.244, 18.344], [2.88, 5.88, 21.738], [9.606, 5.837, 17.956], [1.468, 4.132, 22.223], [2.886, 9.394, 21.74], [8.372, 4.239, 16.078], [5.612, 9.386, 21.948], [4.761, 4.687, 15.256], [9.334, 9.652, 14.665], [2.837, 4.135, 23.696], [9.389, 2.379, 23.34], [0.352, 5.881, 21.94], [1.754, 7.693, 20.098], [8.092, 7.634, 23.713], [6.722, 4.134, 22.239], [0.034, 4.13, 23.758], [7.283, 2.492, 17.76], [2.884, 2.381, 21.739], [1.777, 0.57, 20.026], [2.838, 7.636, 23.69], [9.414, 0.527, 19.883], [5.721, 0.664, 18.16], [1.978, 2.478, 18.063], [9.386, 5.88, 23.339], [4.171, 4.328, 19.702], [8.091, 4.133, 23.713], [8.141, 9.391, 21.757], [0.46, 4.107, 18.325], [0.038, 0.631, 23.76], [9.578, 7.684, 19.657], [6.726, 0.635, 22.242], [2.343, 8.384, 15.142], [5.611, 2.384, 21.949], [6.722, 7.635, 22.24], [4.725, 5.709, 16.983], [8.185, 6.397, 14.14], [9.882, 1.018, 14.143], [9.494, 4.184, 19.868], [9.866, 2.385, 18.161], [5.777, 4.215, 18.376], [5.65, 7.592, 17.805], [3.068, 3.8, 14.695], [0.386, 0.581, 18.334], [2.752, 9.891, 16.246], [3.561, 1.144, 16.062], [7.043, 5.978, 18.018], [1.413, 5.853, 12.62], [0.908, 0.618, 16.171], [8.017, 9.608, 16.243], [4.236, 0.464, 19.628], [0.48, 8.124, 14.304], [6.081, 3.285, 15.6], [0.906, 2.246, 14.153], [1.631, 3.832, 13.039], [1.671, 5.987, 18.144], [5.552, 5.99, 14.085], [7.104, 7.791, 16.219]]}, "structure_after_r2SCAN": {"cell_angstrom": [10.5, 10.5, 29.0], "elements": "O O O Si O Si O Si O O O Si Si O Si O Si O O Si O O O Si Si O O O Si Si O Si O Si O Si O Si O Si O O Si O Si O O O O Si O O O O O O O O O O Si O Si O Si O O O O O Si O Hf Hf O Hf O O O O O O Hf O Hf Hf O Hf O Hf O O O O O Hf Hf Hf O O Hf O Hf O O O O Hf Hf O O O Hf O O O Hf O O Hf O O O Hf O O O O O O Hf O Hf O O O Hf O O Hf O O Hf O O Sn O O In Sn O In Sn O O O O Sn O In O O In O O O", "tags": "1110100110100011111010010000001110010101011001001011010100111100100011102221121221221211112211121112121211212121221211222122212121112122121212211111111111111111111111", "positions_angstrom": [[2.388, 5.849, 9.897], [4.152, 2.049, 11.784], [4.446, 0.36, 9.794], [3.048, 6.274, 8.47], [5.85, 6.088, 9.925], [3.704, 4.766, 6.005], [3.866, 1.414, 7.515], [4.439, 0.489, 11.409], [4.803, 1.865, 17.417], [5.513, 8.206, 5.39], [5.368, 3.632, 10.232], [8.765, 9.824, 6.323], [5.03, 0.634, 8.332], [2.208, 0.648, 5.566], [2.278, 9.025, 11.544], [5.791, 10.264, 11.932], [5.658, 7.372, 8.994], [8.147, 9.536, 11.299], [8.433, 1.422, 9.863], [8.962, 6.721, 6.514], [3.005, 7.554, 11.658], [8.94, 5.704, 7.794], [10.147, 10.12, 5.478], [2.545, 5.998, 11.499], [7.987, 1.631, 8.309], [7.657, 6.452, 5.543], [0.04, 3.918, 8.951], [5.44, 9.821, 7.44], [5.764, 9.775, 5.833], [8.961, 4.293, 8.59], [3.276, 10.139, 12.135], [6.662, 8.998, 11.389], [0.987, 1.428, 9.34], [3.611, 1.467, 5.915], [2.461, 5.691, 5.402], [7.009, 6.244, 13.003], [8.666, 0.412, 7.512], [7.902, 2.269, 15.468], [1.766, 6.825, 7.648], [0.941, 10.308, 9.122], [6.324, 6.992, 7.587], [7.937, 4.391, 9.814], [3.899, 3.384, 10.867], [6.371, 1.542, 8.382], [6.106, 6.777, 5.982], [9.808, 0.877, 11.973], [8.414, 3.063, 7.66], [5.112, 5.533, 5.579], [2.003, 9.439, 10.006], [1.471, 6.856, 6.04], [6.194, 8.607, 9.876], [10.017, 9.837, 9.702], [4.819, 0.511, 5.238], [8.775, 1.034, 14.834], [8.879, 8.308, 6.919], [3.516, 4.69, 11.858], [3.632, 4.993, 7.625], [3.628, 3.132, 5.592], [0.961, 9.022, 12.49], [0.733, 3.352, 11.414], [9.1, 0.202, 10.719], [6.637, 7.702, 12.372], [1.202, 9.896, 5.985], [1.726, 8.403, 5.505], [6.518, 4.742, 10.456], [1.096, 9.805, 7.589], [4.09, 7.516, 8.668], [7.354, 10.024, 5.506], [6.859, 4.992, 11.997], [2.723, 3.198, 9.783], [1.065, 2.982, 9.898], [10.402, 6.494, 5.772], [4.262, 8.748, 22.591], [9.518, 8.743, 22.603], [5.408, -0.005, 23.025], [3.248, 8.667, 18.892], [1.857, 3.459, 19.299], [0.482, 1.743, 21.206], [1.084, 3.362, 15.488], [5.734, 5.247, 21.206], [5.404, 3.498, 23.02], [1.866, 8.598, 17.31], [4.258, 5.244, 22.59], [8.264, 1.743, 21.02], [2.448, 1.763, 15.305], [1.599, -0.005, 21.488], [7.056, 0.269, 19.192], [0.636, 6.859, 17.525], [10.396, 6.719, 15.558], [8.57, 5.211, 18.98], [0.485, 8.745, 21.208], [8.259, 5.246, 21.019], [6.547, -0.334, 15.522], [9.493, 9.015, 17.075], [7.221, 3.5, 19.398], [1.594, 6.994, 21.484], [8.605, 1.728, 18.91], [3.359, 1.741, 18.912], [7.138, 6.877, 19.344], [2.968, -0.0, 22.964], [8.467, 8.816, 18.955], [0.161, 6.989, 23.018], [3.206, 5.201, 18.934], [5.404, 6.995, 23.021], [4.502, 8.527, 16.943], [4.434, 6.855, 18.832], [8.222, -0.005, 22.981], [8.67, 5.608, 15.609], [4.259, 1.744, 22.593], [6.864, 8.809, 17.774], [3.007, 5.241, 21.001], [9.869, 5.156, 17.32], [1.595, 3.493, 21.486], [3.013, 8.756, 21.003], [8.737, 3.651, 15.332], [5.739, 8.748, 21.211], [5.054, 4.248, 14.849], [9.473, 8.989, 14.088], [2.964, 3.496, 22.959], [9.516, 1.74, 22.603], [0.479, 5.242, 21.203], [1.88, 7.003, 19.352], [8.219, 6.996, 22.976], [6.85, 3.496, 21.502], [0.161, 3.492, 23.02], [7.461, 1.906, 17.06], [3.012, 1.743, 21.002], [1.915, -0.052, 19.303], [2.965, 6.997, 22.953], [9.615, -0.048, 19.255], [5.742, 0.046, 17.32], [2.115, 1.844, 17.326], [9.513, 5.241, 22.602], [4.366, 3.605, 19.169], [8.218, 3.494, 22.976], [8.268, 8.753, 21.02], [0.634, 3.445, 17.53], [0.165, -0.008, 23.023], [9.672, 7.084, 18.92], [6.854, -0.004, 21.505], [2.476, 7.532, 14.571], [5.738, 1.745, 21.212], [6.849, 6.996, 21.503], [4.817, 5.032, 16.675], [8.493, 6.168, 13.649], [10.395, 0.274, 13.72], [9.7, 3.513, 19.144], [10.033, 1.747, 17.405], [5.967, 3.518, 17.771], [6.0, 6.984, 17.489], [3.41, 3.328, 14.313], [0.564, -0.042, 17.606], [3.002, 9.039, 15.583], [3.874, 0.28, 15.646], [7.308, 5.228, 17.305], [1.331, 5.814, 12.621], [1.201, -0.082, 15.443], [8.164, 9.125, 15.559], [4.353, -0.152, 18.875], [0.541, 7.442, 13.732], [6.395, 2.821, 14.955], [1.419, 1.57, 13.581], [1.34, 3.727, 13.33], [1.912, 5.301, 17.402], [5.888, 5.835, 14.109], [7.405, 7.254, 15.872]]}, "run_times": ["melt and quench of 2 cells with the learned potential PET-MAD, 64 runs (166 atoms): 2,500 to 6,075 s each on 4 vCPUs (AMD EPYC, Intel Xeon).", "r²SCAN relaxation, 127 runs (166 atoms): 131 to 1,155 s each on 16 vCPUs (AMD EPYC, Intel Xeon).", "HSE06 single point, 4 runs (166 atoms): 437 to 1,219 s each on 16 vCPUs (AMD EPYC, Intel Xeon)."]}